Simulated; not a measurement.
{"formula": "Tl2SrVCl6", "space_group": "R-3", "property": "magnetic ground state among collinear orders", "method": {"name": "r²SCAN+U+rVV10 (U = 1 eV on V)", "program": "dft", "known_error": "On oxides and halides with a U in our tests, it told rightly whether a magnet has a net moment or is an antiferromagnet in 158 of 184, missed measured ordered moments by 0.3 μB on average, and gave an order to 10 of 11 that really have none. Its competing phases and elements may have used any of our builds. Put on one zero, their energies agreed within 0.13 meV per atom in nine of ten, but about one magnetic run in fifty ended in another state."}, "notes": ["The moments are spins alone, and a site's is that within a sphere whose radius is about 0.4 of its atom's shortest bond.", "The values with spin–orbit coupling rest on a further run, with no atom moved and the spins started along c. All the others leave it out.", "In our tests on five chlorides and bromides, the gap in r²SCAN with a U was up to 1.5 eV too narrow.", "With spin–orbit coupling a gap in r²SCAN+U+rVV10 is usually too narrow, so it needn't be nearer the real one than the gap without."], "caution": "Some of these results are doubtful; see the notes after them.", "values": {"magnetic_order": "antiferromagnetic", "kind_of_order_is_decided_in_this_method": true, "net_moment_μB_per_formula_unit": 0.0, "site_moments_μB": {"V": [2.49, -2.49]}, "with_spin_orbit": {"sizes_of_spin_moments_μB": {"V": 2.48}}, "without_it_on_the_same_k_points": {"sizes_of_spin_moments_μB": {"V": 2.49}}, "list_of_orders": [{"order": "the ground state's order (spins opposed in 2/3 of the V–V pairs at 7.18 Å)", "energy_meV_per_magnetic_atom": -0.5}, {"order": "spins opposed in all of the V–V pairs at 7.18 Å", "energy_meV_per_magnetic_atom": -0.5}, {"order": "spins opposed in 1/3 of the V–V pairs at 7.18 Å", "energy_meV_per_magnetic_atom": -0.4}, {"order": "parallel spins", "energy_meV_per_magnetic_atom": 0}]}, "structure": {"cell": {"a": 7.509, "c": 17.165}, "sites": [["Tl", "6c", 0, 0, 0.2643], ["Sr", "3a", 0, 0, 0], ["V", "3b", 0, 0, 0.5], ["Cl", "18f", 0.0317, 0.4386, 0.2492]], "relaxed_in": "r²SCAN+U+rVV10 (U = 1 eV on V)", "starting_structure": "a calculated one from the Alexandria database"}, "ground_state": {"method": "r²SCAN+U+rVV10", "program": "dft", "energy_above_hull_meV_per_atom": 46}, "notes_on_the_results": {"notes": ["By their coarse meshes of k-points, the list's energies can be several meV off.", "Spins are opposed in 2/3 of the V–V pairs at 7.18 Å and in 2/3 at 7.51 Å. The spins form alternating (012) layers, 5.2 Å apart. With its spins parallel, the net moment is 3.00 μB per formula unit, which counts the spin outside the spheres too. The spins lie 7.2 Å or more apart and hardly couple, so they would be paramagnetic at all but the lowest temperatures.", "This is the lowest state found from five collinear starts. The list's distances and energies, per V, are from rougher runs with fewer k-points, on the structure relaxed from parallel spins. With the full k-points, and relaxed only where that promised a gain, this state lies 0.5 meV per V below parallel spins. Relaxing this order promised next to no gain, so its structure is the one to which the parallel start relaxed. The list leaves out the state without moments, which lies at +3182."]}}